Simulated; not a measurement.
{"step": "Al(acac)I2* → Al(acac)I* + I*", "abbreviations": {"acac": "acetylacetonate, C5H7O2"}, "face": "θ-CuAl₂(001)", "about": "Part of a network of reactions for the thermal atomic layer deposition of CuAl2 on itself. The slab was cut from the crystal at rev-vdW-DF2's lattice (a = 6.044, c = 4.870 Å), and is 7.1 Å thick, with its lowest 55% of atoms held and Al outermost. In rev-vdW-DF2 it had the lowest surface energy of 29 endings of 9 low-index faces that aren't polar, each in its smallest cell, at chemical potentials midway between those of the film's equilibria with its two neighbouring solids. In rev-vdW-DF2's tests of this slab with Cl, CO and an adatom, a finer k-mesh than the energies' moved an energy of adsorption by up to 0.07 eV (5.8%), a wider cell (where the site was the same) by 0.02 eV (1.8%), and more held layers by 0.10 eV (8.0%), where the percentages are of those energies' mean size. The film is taken to be this form of the crystal, though it may grow in another, or be amorphous.", "method": "Plane-wave PAW DFT in our DFT code. rev-vdW-DF2 made the structures and vibrations, from starts that learned potentials proposed, and r²SCAN+rVV10, optB88-vdW and RPBE are single points on those structures. optB88-vdW is close kin to rev-vdW-DF2, so their agreement shows little, and RPBE has no dispersion, so it binds large fragments too weakly. A star marks what is adsorbed. Each fragment is alone in its cell on a clean face, where a film that grows is crowded and rough. Energies are electronic, with no zero-point energy unless they say so. The slab is Al80Cu30, with its lowest 60 atoms held, in a cell of 1.83 nm² by 25 Å, with a dipole correction. Its k-mesh is 2×2 shifted for structures and 3×3 for energies, which are extrapolated from a Gaussian smearing of 0.2 eV. Each energy had a search for lower electronic states. rev-vdW-DF2's also tested for a magnet, and the other methods have spin only where it found one. Wavenumbers are with the slab held still, so by the reduced mass the stretch of a bond to one of its atoms is too low, by up to about half where that atom is much the lighter. Reactants and products are each at their lowest found, and apart, from runs that aren't among those timed here. Free molecules and solids were relaxed in rev-vdW-DF2 too, in cells and meshes of their own, and each method has one cutoff for them and the slab. Atoms count as bonded within 1.22 times the sum of their covalent radii plus 0.1 Å, and hollows of different stacking aren't told apart.", "search": "The learned potential PET-MAD began 18 scans and 40 guesses with the bonds half made, and refined the lowest, which it also tried at 24 other places. Another learned potential climbed from 32 copies of the lowest tops. DFT tried 2 of the lowest paths, and a lower one may exist. Moves between sites and conformers are taken to be faster than the step. One calculator jumped between all these structures, which is the likely cause of any warning on its trajectory's energy.", "known_errors": ["Against 15 barriers of small molecules on Ru, Rh, Ir and NiAl, derived from measurements (three are those of functionals that match molecular beams, one of them RPBE), the mean absolute error was 0.41 eV (46% of the mean size) in rev-vdW-DF2, 0.50 (55%) in r²SCAN+rVV10, 0.35 (39%) in optB88-vdW and 0.16 (18%) in RPBE. On average rev-vdW-DF2 put the 7 from the gas 0.56 eV (77%) too low, the 5 splittings on the surface 0.29 eV (31%) too low and the 3 recombinations 0.28 eV (22%) too high. In rev-vdW-DF2, 29 differences between them of over 0.2 eV (0.87 on average) were 58% off, and 86% had the right sign. So rev-vdW-DF2 missed our pass mark (0.2 eV and 25%, with differences under 50% off and 85% right in sign). RPBE met it. Trends between faces are barely tested. No measured case had a halogen, a precursor or a large ligand, or was on Mo or a silicide.", "In all 26 whole reactions that were checked against tabulated enthalpies (of metal halides, carbonyls and RuO₄), all four methods put the way from the gaseous precursor to the film too far uphill, by a mean 1.6 to 1.9 eV a molecule (47% to 57% of the mean size). Their spread doesn't show this error, and how it's shared among the steps is unknown.", "A random 162 steps were searched again on PET-MAD alone, about three times as hard and from another seed. In rev-vdW-DF2 its top was over 0.1 eV lower (about 14% of a typical barrier) in 24, and that much higher in 11. Only 10 of the lower ones were converged saddles that lead to the products, and those were at most 0.5 eV lower.", "As a test of the program alone, VASP made r²SCAN+rVV10 single points on the same structures for 1099 steps of smaller fragments without spin. Its barriers differed from our DFT code's by a mean 0.004 eV (0.6% of their mean size), and by at most 0.03."], "outcome": "The top is a saddle that was converged on DFT's forces, with a negative curvature along its mode. DFT relaxations from its two sides gave the structures before and after it. Those could stop at 0.05 eV/Å, so either may be a shelf and no true minimum.", "top_above_the_reactants_eV": {"rev-vdW-DF2": 0.08, "r²SCAN+rVV10": 0.03, "optB88-vdW": 0.1, "RPBE": 0.04, "range": "0.07 eV, of values near zero (0.07 eV without RPBE)"}, "top_above_the_free_molecule_eV": {"rev-vdW-DF2": -2.2, "r²SCAN+rVV10": -2.25, "optB88-vdW": -2.37, "RPBE": -0.44, "range": "1.93 eV, 106% of their mean size (0.17 eV without RPBE)", "signs": "agree"}, "rates": {"about": "By transition-state theory, at kT/h over the highest in free energy of the top and the two sides, with no tunnelling, diffusion or count of equivalent paths. Where two fragments meet, a constant is per site, and is to be multiplied by both coverages. The adsorbate's atoms vibrate harmonically on a rigid slab, with imaginary modes and those under 50 cm⁻¹ raised to that, which understates the entropy of what is loosely bound.", "°C": [200, 300, 400], "forward": {"rev-vdW-DF2_zero_point_change_to_the_top_eV": 0.0, "rev-vdW-DF2_prefactor_over_the_top_at_300_°C_per_s": "1.6e+12", "log10_rate_constant_per_s": {"rev-vdW-DF2": [11.3, 11.5, 11.6], "r²SCAN+rVV10": [11.8, 11.9, 11.9], "optB88-vdW": [11.2, 11.4, 11.5], "RPBE": [11.7, 11.8, 11.9], "range": [0.6, 0.5, 0.4], "range_without_RPBE": [0.6, 0.5, 0.4]}}, "backward": {"rev-vdW-DF2_zero_point_change_to_the_top_eV": 0.0, "rev-vdW-DF2_prefactor_over_the_top_at_300_°C_per_s": "1.1e+12", "log10_rate_constant_per_s": {"rev-vdW-DF2": [9.6, 10.1, 10.4], "r²SCAN+rVV10": [8.5, 9.1, 9.5], "optB88-vdW": [9.2, 9.7, 10.1], "RPBE": [9.3, 9.8, 10.1], "range": [1.1, 1.0, 0.9], "range_without_RPBE": [1.1, 1.0, 0.9]}}, "from_the_gas": {"about": "Of an ideal gas that is trapped at every collision, and then either leaves or takes this step, on 15 sites a nm².", "collisions_per_site_and_s_at_10_Pa": [4100.0, 3800.0, 3500.0], "log10_chance_per_collision": {"rev-vdW-DF2": [0.0, 0.0, 0.0], "r²SCAN+rVV10": [0.0, 0.0, 0.0], "optB88-vdW": [0.0, 0.0, 0.0], "RPBE": [-3.3, -4.0, -4.5], "range": [3.3, 4.0, 4.5], "range_without_RPBE": [0.0, 0.0, 0.0]}}}, "in_rev-vdW-DF2": {"apart": {"Al(acac)I2*": "Al to 2 Al; C to 1 Al; O to 1 Al (×2); I to 1 Al", "Al(acac)I*": "Al to 3 Al; O to 1 Al (×2); C to 1 Al", "I*": "I to 2 Al"}, "along_the_path": {"before": {"eV_against_the_top_on_the_structures_mesh": -0.07, "parting_Al1–I17_Å": 3.21, "bonded": "Al to 2 Al; C to 1 Al; O to 1 Al (×2); I to 1 Al"}, "top": {"eV_against_the_top_on_the_structures_mesh": 0.0, "parting_Al1–I17_Å": 4.15, "bonded": "Al to 3 Al; C to 1 Al; O to 1 Al (×2); I to 1 Al"}, "after": {"eV_against_the_top_on_the_structures_mesh": -0.11, "parting_Al1–I17_Å": 4.86, "bonded": "Al to 3 Al; C to 1 Al; O to 1 Al (×2); I to 2 Al"}}, "at_the_top": {"bonds_to_the_slab_Å": {"Al1–Al(s)": [2.68, 2.79, 3.13], "C6–Al(s)": [2.18], "O7–Al(s)": [1.87], "O15–Al(s)": [1.91], "I17–Al(s)": [2.65]}, "own_bonds_Å": {"C2–C6": 1.52, "Al1–O7": 1.84, "C6–O7": 1.5, "C6–C8": 1.47, "C8–C10": 1.36, "C10–C11": 1.49, "Al1–O15": 1.85, "C10–O15": 1.42, "Al1–I16": 2.51}, "bader_charge_e": -2.26, "bader_charges_e": {"Al1": 1.65, "C2": 0.03, "C6": -0.09, "O7": -1.44, "C8": -0.05, "C10": 0.36, "C11": 0.04, "O15": -1.46, "I16": -0.72, "I17": -0.67}, "work_function_eV": {"clean": 4.06, "with_it": 4.26}, "largest_move_of_a_slab_atom_Å": 0.49, "wavenumbers_cm-1": "13i 16 23 36 80 86 97 109 122 144 183 191 229 245 258 280 323 367 375 390 403 498 535 566 577 698 723 827 846 921 988 1007 1013 1046 1138 1168 1279 1350 1357 1404 1417 1426 1436 1599 2908 2913 2960 2976 2994 3029 3058", "structure_Å": "Al1 0.00 0.00 2.26; C2 3.55 -1.27 3.28; H3 3.62 -2.28 2.85; H4 2.91 -1.31 4.18; H5 4.56 -0.95 3.57; C6 2.97 -0.30 2.25; O7 1.61 -0.82 1.89; C8 2.88 1.07 2.76; H9 3.75 1.39 3.35; C10 1.88 1.99 2.69; C11 1.83 3.27 3.44; H12 1.05 3.22 4.22; H13 1.56 4.11 2.77; H14 2.80 3.49 3.91; O15 0.68 1.70 1.99; I16 -0.83 -0.12 4.63; I17 -1.15 -3.97 2.63; Al(s) 0.62 2.23 0.16; Al(s) -1.46 -0.25 0.02; Al(s) 1.28 -1.17 0.08; Al(s) 4.09 -0.41 0.38; Al(s) -1.16 -3.32 0.06"}}, "notes": ["Whatever has over nine atoms other than H is in a wider cell than the rest. Each energy is taken against its own cell's clean slab.", "No barrier was sought between the gas and its adsorbed state."], "doubts": ["Some of these results are doubtful; see the notes after them."], "notes_on_the_results": {"doubts": ["Al(acac)I* moves an atom of the slab by 0.79 Å, so it doesn't simply lie on the face as that was cut."]}, "run_times": ["a search for a fragment's poses with the learned potential PET-MAD (127 atoms): 925 s on 16 vCPUs (AMD EPYC).", "a search for a step's saddles with the learned potential PET-MAD (127 atoms): 2,355 s on 16 vCPUs (AMD EPYC).", "rev-vdW-DF2 search for a saddle and its ends in our DFT code, with the learned potential PET-MAD choosing the steps (127 atoms): 1,177 s on 16 vCPUs (AMD EPYC).", "rev-vdW-DF2 relaxation of a slab in our DFT code (110 atoms): 31 s on 16 vCPUs (AMD EPYC).", "rev-vdW-DF2 single point on a slab in our DFT code, with a search for lower electronic states, 3 runs (110 to 127 atoms): 31 to 305 s each on 16 vCPUs (AMD EPYC).", "r²SCAN+rVV10 single point on a slab in our DFT code, with a search for lower electronic states, 2 runs (110 to 127 atoms): 165 to 326 s each on 16 vCPUs (AMD EPYC).", "optB88-vdW single point on a slab in our DFT code, with a search for lower electronic states, 2 runs (110 to 127 atoms): 66 to 112 s each on 16 vCPUs (AMD EPYC).", "RPBE single point on a slab in our DFT code, with a search for lower electronic states, 2 runs (110 to 127 atoms): 41 to 124 s each on 16 vCPUs (AMD EPYC).", "searches for saddles and their ends with a learned potential, and not DFT (127 atoms): 30 s on one shared H100.", "rev-vdW-DF2 force constants of an adsorbate by finite differences in our DFT code, 3 runs (127 atoms): 999 to 1,292 s each on 16 vCPUs (AMD EPYC)."]}